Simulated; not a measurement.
{"formula": "CaPt2Ge", "space_group": "Cmcm", "property": "relaxed structure and formation energy", "method": {"name": "r²SCAN", "program": "our DFT code", "known_error": "On alloys and other crystals with few anions or none in our tests, it missed measured formation enthalpies by 0.05 eV per atom and volumes by 1.5% on average. Its competing phases and elements may have used any of our builds. Put on one zero, their energies agreed within 0.13 meV per atom in nine of ten, but about one magnetic run in fifty ended in another state."}, "notes": ["A learned potential took the relaxation's first steps, and DFT finished it. No distortion of lower symmetry was looked for, except any that an order of spins or orbitals brings, so the crystal may be unstable against one.", "The values with spin–orbit coupling rest on a further run, with no atom moved. All the others leave it out. In our tests on six compounds, our DFT code and VASP differed by 0.01 eV per atom on average in the coupling's effect on the formation energy.", "The hull is built from a list of measured and predicted phases of these elements, in the same method. Most of those were relaxed by a learned potential and then loosely by DFT, which in a few left the potential's cell as it was.", "In our tests the cohesive energies of 22 transition metals missed by 0.4 eV per atom on average, and a compound carries its elements' errors in proportion.", "The states at the Fermi level are averaged over about 0.1 eV.", "The formation energy is relative to fcc Ca, fcc Pt and diamond Ge.", "Our list of phases has no other structure of this formula, so none was compared."], "values": {"formation_energy_eV_per_atom": -0.824, "energy_above_hull_meV_per_atom": 90, "cohesive_energy_eV_per_atom": 5.15, "band_gap_eV": 0.0, "states_at_fermi_level_per_eV_per_atom": 0.4, "unenhanced_sommerfeld_coefficient_mJ_per_K2_per_mol_of_atoms": 0.95, "density_g_per_cm3": 11.49, "volume_Å3_per_atom": 18.17, "magnetic_order": "none", "formation_energy_with_spin_orbit_eV_per_atom": -0.79, "band_gap_with_spin_orbit_eV": 0.0, "states_at_fermi_level_with_spin_orbit_per_eV_per_atom": 0.4, "dimensions_of_bonding": 3, "is_polar": false, "nearest_neighbours_Å": {"Pt–Ge": 2.52, "Ca–Ge": 2.93}, "neighbours": {"Ca": "3 Ge (1 at 2.93 and 2 at 2.98 Å), 10 Pt (4 at 3.07, 4 at 3.14 and 2 at 3.46 Å) and 2 Ca at 3.72 Å", "Pt": "3 Ge (1 at 2.52 and 2 at 2.60 Å), 4 Pt (1 at 2.81, 1 at 3.01 and 2 at 3.08 Å) and 5 Ca (2 at 3.07, 2 at 3.14 and 1 at 3.46 Å)", "Ge": "6 Pt (2 at 2.52 and 4 at 2.60 Å) and 3 Ca (1 at 2.93 and 2 at 2.98 Å)"}, "shortest_distances_of_other_pairs_Å": {"Ge–Ge": 3.95}, "lowest_mixture_of_other_formulas": [{"formula": "CaPt2Ge2", "space_group": "P2_1/c", "share_of_atoms": 0.625, "formation_energy_eV_per_atom": -0.848, "structure_is_from": "OQMD"}, {"formula": "CaPt2", "space_group": "Fd-3m", "share_of_atoms": 0.375, "formation_energy_eV_per_atom": -1.024, "structure_is_from": "the Materials Project"}], "energy_above_that_mixture_meV_per_atom": 90}, "structure": {"cell": {"a": 3.955, "b": 10.314, "c": 7.128}, "sites": [["Ca", "4c", 0, 0.0519, 0.25], ["Pt", "8f", 0, 0.3584, 0.0526], ["Ge", "4c", 0, 0.7675, 0.25]], "relaxed_in": "r²SCAN", "before_relaxation": {"source": "a calculated one from the Alexandria database", "space_group": "Cmcm", "cell": {"a": 3.986, "b": 10.382, "c": 7.193}, "sites": [["Ca", "4c", 0, 0.0525, 0.25], ["Pt", "8f", 0, 0.3594, 0.0515], ["Ge", "4c", 0, 0.7687, 0.25]]}}, "notes_on_the_results": {"notes": ["No lower state came from starting with parallel spins."]}, "run_times": {"relaxation_and_ground_state": ["The learned potential PET-MAD, first guess at the structure, which DFT may not use (8 atoms): 11 s on 4 vCPUs (AMD EPYC).", "Our DFT code, r²SCAN single point, 5 runs (8 atoms): from 9 s (240 k-points, light settings) to 20 s (600 k-points) on 4 vCPUs (AMD EPYC), summing to 65 s.", "Our DFT code, r²SCAN relaxation, 2 runs (8 atoms, 5 steps): 8 s (300 k-points) and 14 s (600 k-points) on 16 vCPUs (AMD EPYC).", "Our DFT code, r²SCAN single point with band energies (8 atoms, 288 k-points, bands at 286 k-points): 17 s on 16 vCPUs (AMD EPYC).", "Our DFT code, r²SCAN single point with density of states (8 atoms, 144 k-points, 1,152-point k-mesh for the density of states): 19 s on 4 vCPUs (AMD EPYC).", "Our DFT code, r²SCAN+SOC single point with density of states (8 atoms, 144 k-points, 1,152-point k-mesh for the density of states): 27 s on 16 vCPUs (AMD EPYC).", "Together these used 24 vCPU-minutes."]}}